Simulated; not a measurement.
{"formula": "Sc2CuSi", "space_group": "Amm2", "property": "plasma frequency and Fermi velocity", "method": {"name": "r²SCAN", "program": "The DFT code and BoltzTraP2 26.3.1", "known_error": "In our tests on 28 metals, its plasma frequencies missed the measured ones by 13% in the median and were mostly too high, most of all in the magnets Fe and FeSn, at 1.7 and 2.6 times the measured."}, "notes": ["BoltzTraP2 interpolated the bands from 1156 irreducible k-points. The sums over the Fermi surface are at 300 K, without spin–orbit coupling. The plasma frequency is Drude's, unscreened. All electrons are taken to have one mean free path λ, which isn't calculated. Correlations that make electrons heavier are left out."], "values": {"plasma_frequency_eV": 2.65, "rms_fermi_velocity_1e5_m_per_s": 3.35, "resistivity_times_mean_free_path_1e-16_ohm_m2": 24.6, "lowest_plasma_frequency_eV": 1.87, "highest_plasma_frequency_eV": 3.68, "resistivity_times_mean_free_path_along_best_axis_1e-16_ohm_m2": 13.7, "resistivity_times_mean_free_path_along_worst_axis_1e-16_ohm_m2": 42.7}, "structure": {"cell": {"a": 3.872, "b": 3.779, "c": 9.995}, "sites": [["Sc", "2a", 0, 0, 0], ["Sc", "2b", 0.5, 0, 0.2823], ["Cu", "2a", 0, 0, 0.7134], ["Si", "2b", 0.5, 0, 0.5676]], "relaxed_in": "r²SCAN", "starting_structure": "a calculated one from the Alexandria database"}, "ground_state": {"method": "r²SCAN", "program": "dft", "energy_above_hull_meV_per_atom": 37, "magnetic_order": "none"}, "notes_on_the_results": {"notes": ["The plasma frequency is 3.68 eV along b, 2.01 along a and 1.87 along c, with a root mean square of 2.65. On their own k-mesh, these sums have 0.44 states per eV and atom at the Fermi level.", "The resistivity times λ is 13.7 × 10⁻¹⁶ Ω m² along b, 39.9 along a and 42.7 along c, with a harmonic mean of 24.6."]}, "run_times": {"this_property": ["r²SCAN single point with band energies, 4 runs (4 atoms, 576 k-points): from 25 s (bands at 320 k-points) to 42 s (bands at 475 k-points) on 4 vCPUs (Intel Xeon), summing to 2.0 min.", "r²SCAN single point with band energies (4 atoms, 576 k-points, bands at 1,156 k-points): 12 s on 16 vCPUs (Intel Xeon).", "BoltzTraP2, band interpolation and Boltzmann transport, 3 runs (4 atoms, 5 bands): from 4 s (170 irreducible k-points) to 8 s (1,156 irreducible k-points) on 4 vCPUs (AMD EPYC), summing to 17 s.", "Together these used 12 vCPU-minutes."]}}